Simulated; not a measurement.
{"material": "amorphous SiO₂/largely crystalline HfO₂ with an oxide layer of 75% Nb and 25% Sc", "family": "dipole layers between amorphous silica and largely crystalline hafnia", "design": {"dopant": "Sc", "codopant": "Nb", "share": 75}, "added_cations_1e14_per_cm2": {"Nb": 5.44, "Sc": 1.81}, "method": "Learned potentials made this structure. NEP89 quenched the two films, and PET-MAD relaxed them, and then, with every mass set to 25 u, melted the middle of the stack at 5000 K, held it at 3200 K for 4.5 ps, cooled it to 1400 K in 9 ps and then to 100 K, and relaxed it. r²SCAN at 500 eV (PAW, Γ point, dipole correction) then relaxed it for up to 12 steps, towards 0.12 eV/Å. Atoms tagged 0 stayed where the potentials put them, and those tagged 2 moved as one body. The undoped stacks' and crystalline oxides' values were calculated beforehand in the DFT code, with the same PAW files. A threshold shift is the vacuum step of a blank, which is the same stack with a layer of HfO₂, less this stack's.", "check_against_measurements": "This method missed its check: for six elements, differences between mean shifts were 0.32 V off, where 0.25 was allowed and predicting no change gives 0.44. That supports a large change's direction, and not its size. The other quantities are unchecked. No measured shift was compared for Nb. Measured with Sc alone, in other stacks: −0.05 V for a whole film of its oxide, with fixed charge taken out (Adachi et al., ECS Transactions 11(4), 157, 2007).", "limits": "There is no silicon channel, gate metal or fixed charge, and the layer was put at the interface by hand. The potentials have no explicit long-range electrostatics. PET-MAD's energies favour large dipoles more than r²SCAN's do, so it probably exaggerates differences between layers. The slab's free faces can set its gap. The melt's height is fixed by an assumed volume for each oxide, which the added thickness mostly repeats.", "note": "This is one small glass. Its step scatters from glass to glass by 0.6 to 1.2 V, depending on the layer, so only the mean of many is a prediction. A state's shares are as the DFT code divides it among the atoms, and another division would give other shares.", "zero_of_the_shifts": "The blank only adds HfO₂ to HfO₂, which should shift nothing, yet its vacuum step lies 0.26 ± 0.05 V from that of the stack with no layer, for an unknown cause. So the zero of these shifts is unsure by about that much, and those from the blank were mostly more negative than the measured ones. This layer's mean shift is negative from the blank and positive from the stack with no layer, so the calculation doesn't show which way it moves a threshold.", "threshold_shift_of_all_cells_V": {"mean": -0.205, "standard_error": 0.066, "cells": 126, "mean_from_the_stack_with_no_layer": 0.056}, "r2SCAN": {"vacuum_step_hafnia_less_silica_eV": -1.753, "slab_gap_eV": 3.059, "highest_filled_state_shares": {"Si": 0.0, "O": 0.95, "Hf": 0.03, "Nb": 0.0, "Sc": 0.01}, "lowest_empty_state_shares": {"Si": 0.0, "O": 0.32, "Hf": 0.03, "Nb": 0.65, "Sc": 0.01}, "threshold_shift_V": 0.148, "largest_force_left_eV_per_angstrom": 0.074, "dopants": {"Nb": {"effective_coordination_number": 4.6, "oxygen_bond_angstrom": 1.921, "share_of_its_oxygens_on_Si": 0.23, "share_of_its_oxygens_on_Hf": 0.36}, "Sc": {"effective_coordination_number": 6.27, "oxygen_bond_angstrom": 2.157, "share_of_its_oxygens_on_Si": 0.08, "share_of_its_oxygens_on_Hf": 0.62}}, "Si_O_Si_bridges": 45, "oxygens_on_one_Si": 6, "O_O_bonds": 0}, "structure_from_the_learned_potentials": {"cell_angstrom": [10.5, 10.5, 30.0], "elements": "Si Si O O Si O O Si O Si Si Si O O O O Si Si O O O O Si O O O O O Si O Si O O O O O Si O Si O Si O O O O O O O O O Si O Si Si Si Si O Si O O O O O Si Si O O O O O O Si O Hf O Hf O O O O O O O O O Hf O Hf Hf O O O O O O Hf Hf O Hf Hf O O O O O O Hf Hf O Hf Hf Hf O O Hf O Hf O O Hf O Hf O O Hf Hf O Hf O O O O O O Hf O O O O Hf O Hf O O O Nb Sc O O O O O Nb Nb O O O Nb O O O O Nb O O Sc O O Nb O", "tags": "01100001000110100010110101011010010101101011100000010111000111101101010122212111112121121221121211112112222111212221222222221211222111221122111111111111111111111111111111", "positions_angstrom": [[4.136, 7.156, 6.538], [7.655, 0.14, 12.529], [9.439, 5.289, 10.638], [8.192, 3.64, 8.857], [0.783, 10.255, 6.19], [3.46, 0.611, 9.223], [5.888, 6.121, 8.757], [3.946, 6.644, 11.913], [10.328, 5.417, 8.135], [1.398, 2.364, 6.684], [1.23, 7.497, 6.11], [8.232, 5.622, 11.744], [8.414, 9.608, 11.494], [1.045, 3.868, 6.26], [2.62, 2.969, 10.277], [9.166, 0.664, 9.056], [3.33, 0.616, 7.615], [4.938, 7.411, 9.154], [4.803, 6.806, 13.285], [4.761, 0.127, 7.076], [5.08, 2.825, 13.313], [8.732, 5.617, 13.268], [5.347, 4.935, 7.735], [3.702, 1.084, 11.756], [4.253, 4.158, 8.644], [6.819, 9.922, 13.732], [7.31, 9.97, 7.292], [1.28, 6.498, 10.12], [9.018, 8.156, 11.031], [4.71, 5.647, 6.419], [8.787, 3.823, 10.305], [0.608, 2.029, 8.065], [0.932, 1.259, 5.555], [1.161, 0.83, 10.392], [3.703, 7.352, 8.097], [3.83, 5.149, 11.242], [5.804, 9.42, 7.36], [5.177, 2.941, 10.704], [10.182, 4.954, 13.635], [8.168, 1.87, 6.91], [10.476, 1.53, 9.504], [9.794, 10.191, 6.787], [8.77, 1.083, 13.256], [6.483, 1.016, 11.809], [2.487, 7.268, 12.26], [0.265, 6.257, 5.666], [1.03, 7.616, 7.739], [5.348, 8.243, 6.292], [2.071, 10.156, 7.209], [5.714, 8.797, 8.864], [7.937, 3.423, 7.283], [9.877, 2.663, 10.508], [8.584, 0.428, 7.534], [2.722, 1.345, 10.465], [3.964, 3.892, 10.22], [1.065, 6.737, 11.715], [6.418, 3.913, 7.106], [10.377, 4.962, 6.573], [2.784, 7.264, 5.682], [4.585, 7.51, 10.708], [10.331, 7.791, 11.957], [7.554, 4.154, 11.391], [10.008, 3.354, 13.596], [0.256, 6.779, 8.904], [5.132, 1.918, 11.957], [7.764, 7.117, 11.36], [2.973, 2.084, 6.986], [9.565, 7.817, 9.505], [0.846, 8.879, 5.339], [5.068, 1.196, 15.279], [8.918, 4.305, 6.328], [9.025, 2.292, 14.324], [3.479, 0.183, 24.597], [10.098, 7.181, 23.133], [5.965, 1.931, 22.833], [8.422, 5.198, 20.269], [5.962, 5.43, 22.84], [4.742, 6.784, 17.188], [4.3, 8.813, 19.014], [6.708, 5.345, 18.904], [6.629, 7.975, 15.539], [9.906, 7.432, 21.019], [0.713, 8.929, 22.841], [7.529, 2.995, 14.575], [0.711, 5.432, 22.846], [0.432, 7.406, 19.209], [1.573, 1.891, 19.026], [2.186, 1.932, 24.225], [5.801, 0.008, 19.385], [8.727, 3.68, 24.602], [8.688, 1.936, 22.637], [3.784, 3.352, 16.278], [7.29, 0.062, 20.832], [3.441, 1.938, 22.641], [6.895, 1.739, 19.051], [10.098, 3.681, 23.13], [3.006, 2.016, 20.523], [6.203, 3.009, 17.017], [0.255, 3.536, 19.029], [8.369, 1.844, 20.564], [5.963, 8.93, 22.838], [7.407, 6.99, 20.557], [7.205, 3.602, 20.741], [3.439, 8.929, 22.644], [3.476, 3.68, 24.599], [8.685, 5.43, 22.645], [2.184, 5.43, 24.23], [3.069, 8.947, 20.569], [4.644, 7.043, 20.895], [8.369, 8.804, 20.554], [2.184, 8.929, 24.228], [0.497, 0.189, 19.43], [8.727, 0.183, 24.592], [8.726, 7.181, 24.603], [7.433, 8.929, 24.226], [4.528, 0.162, 20.946], [10.101, 0.181, 23.124], [6.286, 3.68, 24.651], [3.436, 5.43, 22.643], [7.435, 1.932, 24.222], [3.476, 7.18, 24.598], [4.851, 0.181, 23.127], [6.288, 0.183, 24.651], [1.036, 3.679, 24.657], [3.144, 5.393, 20.623], [7.433, 5.429, 24.228], [2.117, 6.855, 17.789], [5.83, 3.561, 19.204], [1.038, 0.182, 24.651], [1.036, 7.183, 24.661], [6.285, 7.181, 24.654], [9.566, 1.557, 18.839], [4.537, 3.619, 20.941], [1.55, 4.359, 17.54], [4.848, 3.68, 23.126], [8.687, 8.927, 22.643], [2.013, 0.204, 20.865], [2.079, 7.115, 20.548], [0.713, 1.933, 22.838], [4.848, 7.179, 23.127], [2.629, 0.382, 16.851], [5.758, 7.134, 19.165], [4.297, 1.929, 18.873], [9.779, 3.452, 20.927], [1.737, 9.131, 18.902], [4.049, 1.447, 16.916], [3.068, 8.816, 17.158], [9.828, 0.26, 21.057], [9.514, 2.03, 15.815], [9.691, 9.086, 19.066], [8.797, 3.844, 18.445], [4.102, 4.973, 18.849], [3.184, 5.063, 17.069], [0.92, 6.87, 16.165], [7.555, 0.258, 16.376], [0.799, 5.375, 12.551], [2.913, 6.05, 15.502], [6.226, 9.951, 15.533], [6.855, 8.821, 18.995], [0.084, 5.57, 15.049], [1.943, 3.821, 20.525], [10.35, 5.494, 19.492], [5.041, 7.076, 15.216], [5.219, 10.448, 17.378], [5.615, 5.111, 15.168], [8.208, 2.197, 17.292], [1.48, 8.526, 15.768], [4.265, 8.822, 15.44], [5.763, 3.298, 15.064], [10.067, 7.125, 17.35]]}, "structure_after_r2SCAN": {"cell_angstrom": [10.5, 10.5, 30.0], "elements": "Si Si O O Si O O Si O Si Si Si O O O O Si Si O O O O Si O O O O O Si O Si O O O O O Si O Si O Si O O O O O O O O O Si O Si Si Si Si O Si O O O O O Si Si O O O O O O Si O Hf O Hf O O O O O O O O O Hf O Hf Hf O O O O O O Hf Hf O Hf Hf O O O O O O Hf Hf O Hf Hf Hf O O Hf O Hf O O Hf O Hf O O Hf Hf O Hf O O O O O O Hf O O O O Hf O Hf O O O Nb Sc O O O O O Nb Nb O O O Nb O O O O Nb O O Sc O O Nb O", "tags": "01100001000110100010110101011010010101101011100000010111000111101101010122212111112121121221121211112112222111212221222222221211222111221122111111111111111111111111111111", "positions_angstrom": [[4.136, 7.156, 6.538], [7.666, -0.134, 12.431], [9.466, 5.213, 10.667], [8.192, 3.64, 8.857], [0.783, 10.255, 6.19], [3.46, 0.611, 9.223], [5.888, 6.121, 8.757], [4.005, 6.464, 11.886], [10.328, 5.417, 8.135], [1.398, 2.364, 6.684], [1.23, 7.497, 6.11], [8.293, 5.468, 11.824], [8.435, 9.436, 11.344], [1.045, 3.868, 6.26], [2.625, 2.882, 10.287], [9.166, 0.664, 9.056], [3.33, 0.616, 7.615], [4.938, 7.411, 9.154], [4.94, 6.385, 13.221], [4.761, 0.127, 7.076], [5.145, 2.399, 13.369], [8.873, 5.348, 13.315], [5.347, 4.935, 7.735], [3.659, 0.916, 11.746], [4.253, 4.158, 8.644], [6.966, 9.485, 13.609], [7.31, 9.97, 7.292], [1.309, 6.462, 10.094], [9.052, 7.976, 11.056], [4.71, 5.647, 6.419], [8.806, 3.766, 10.296], [0.608, 2.029, 8.065], [0.932, 1.259, 5.555], [1.139, 0.748, 10.376], [3.703, 7.352, 8.097], [3.868, 5.001, 11.207], [5.804, 9.42, 7.36], [5.176, 2.764, 10.72], [10.31, 4.585, 13.52], [8.168, 1.87, 6.91], [10.488, 1.498, 9.489], [9.794, 10.191, 6.787], [8.828, 0.757, 13.118], [6.454, 0.727, 11.766], [2.552, 7.066, 12.295], [0.265, 6.257, 5.666], [1.03, 7.616, 7.739], [5.348, 8.243, 6.292], [2.071, 10.156, 7.209], [5.714, 8.797, 8.864], [7.937, 3.423, 7.283], [9.917, 2.635, 10.49], [8.584, 0.428, 7.534], [2.688, 1.26, 10.474], [3.996, 3.756, 10.196], [1.123, 6.579, 11.702], [6.418, 3.913, 7.106], [10.377, 4.962, 6.573], [2.784, 7.264, 5.682], [4.603, 7.421, 10.724], [10.378, 7.619, 11.971], [7.583, 4.038, 11.407], [10.094, 2.996, 13.382], [0.256, 6.779, 8.904], [5.128, 1.663, 11.918], [7.811, 6.968, 11.504], [2.973, 2.084, 6.986], [9.539, 7.715, 9.514], [0.846, 8.879, 5.339], [5.394, 0.537, 15.24], [8.918, 4.305, 6.328], [9.17, 1.932, 14.182], [3.74, -0.747, 24.546], [10.359, 6.251, 23.083], [6.226, 1.002, 22.782], [8.745, 4.347, 20.245], [6.223, 4.501, 22.79], [4.949, 6.211, 17.114], [4.609, 8.007, 19.005], [7.04, 4.502, 18.842], [6.964, 7.322, 15.313], [10.108, 6.436, 20.96], [0.974, 7.999, 22.79], [7.678, 2.607, 14.484], [0.972, 4.502, 22.796], [0.72, 6.505, 19.177], [1.888, 0.987, 19.0], [2.446, 1.002, 24.174], [6.106, -0.86, 19.333], [8.988, 2.75, 24.551], [8.949, 1.007, 22.587], [4.074, 2.55, 16.28], [7.568, -0.814, 20.775], [3.702, 1.008, 22.59], [7.203, 0.878, 18.988], [10.359, 2.751, 23.08], [3.312, 1.111, 20.483], [6.535, 2.264, 16.995], [0.584, 2.643, 19.0], [8.672, 0.966, 20.492], [6.224, 8.0, 22.787], [7.634, 6.114, 20.536], [7.517, 2.738, 20.692], [3.7, 7.999, 22.594], [3.737, 2.751, 24.549], [8.946, 4.5, 22.594], [2.445, 4.5, 24.179], [3.347, 8.061, 20.536], [4.909, 6.162, 20.853], [8.626, 7.905, 20.512], [2.445, 8.0, 24.178], [0.79, -0.709, 19.39], [8.988, -0.746, 24.541], [8.986, 6.251, 24.553], [7.694, 8.0, 24.175], [4.806, -0.702, 20.895], [10.362, -0.748, 23.074], [6.547, 2.75, 24.6], [3.697, 4.5, 22.593], [7.696, 1.002, 24.171], [3.736, 6.25, 24.548], [5.112, -0.748, 23.076], [6.549, -0.747, 24.6], [1.297, 2.75, 24.606], [3.438, 4.506, 20.571], [7.694, 4.5, 24.178], [2.404, 5.992, 17.777], [6.163, 2.719, 19.156], [1.299, -0.748, 24.601], [1.296, 6.253, 24.61], [6.546, 6.252, 24.603], [9.88, 0.664, 18.746], [4.825, 2.735, 20.879], [1.927, 3.491, 17.555], [5.108, 2.751, 23.075], [8.948, 7.997, 22.592], [2.285, -0.698, 20.842], [2.355, 6.217, 20.524], [0.974, 1.003, 22.787], [5.109, 6.249, 23.077], [2.972, -0.444, 16.858], [6.031, 6.249, 19.13], [4.613, 1.092, 18.831], [10.094, 2.541, 20.89], [2.038, 8.238, 18.87], [4.348, 0.658, 16.892], [3.444, 7.959, 17.182], [10.104, -0.629, 21.003], [9.711, 1.571, 15.634], [9.987, 8.183, 19.073], [9.096, 2.96, 18.462], [4.465, 4.248, 18.786], [3.476, 4.309, 17.012], [1.22, 6.132, 16.129], [7.933, -0.471, 16.258], [0.874, 5.163, 12.456], [3.081, 5.258, 15.461], [6.55, 9.29, 15.445], [7.144, 7.939, 18.941], [0.303, 4.933, 14.986], [2.252, 2.929, 20.471], [10.674, 4.588, 19.435], [5.34, 6.466, 15.118], [5.583, 9.667, 17.296], [5.672, 4.488, 15.307], [8.522, 1.417, 17.224], [1.802, 7.788, 15.818], [4.558, 8.159, 15.397], [5.934, 2.673, 15.091], [10.366, 6.294, 17.34]]}, "run_times": ["melt and quench of 2 cells with the learned potential PET-MAD, 64 runs (170 atoms): 2,147 to 6,907 s each on 4 vCPUs (AMD EPYC, Intel Xeon).", "r²SCAN relaxation, 126 runs (170 atoms): 148 to 974 s each on 16 vCPUs (AMD EPYC, Intel Xeon).", "HSE06 single point, 4 runs (170 atoms): 543 to 800 s each on 16 vCPUs (AMD EPYC, Intel Xeon)."]}